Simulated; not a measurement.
{"subject": "α-Ga₂O₃ with In on 6.25% of the Ga sites (2.6×10²¹ cm⁻³)", "series": ["Dopants on 6.25% of the Ga sites of α-Ga₂O₃ (2.6×10²¹ cm⁻³)", "In on Ga in α-Ga₂O₃"], "host": {"name": "α-Ga₂O₃", "space_group": "R-3c", "conventional_vectors_ang": {"a": [4.986, 0.0, 0.0], "b": [-2.493, 4.318, 0.0], "c": [0.0, 0.0, 13.444]}, "about": "Its lattice was relaxed beforehand in our DFT code, with r²SCAN.", "conduction_edge_at": "Γ", "valence_edge_at": "0.45 of the way from Γ to X"}, "cell": {"about": "One neutral dopant in a periodic cell with the undoped lattice, so the dopants form an ordered array, all of them substitutional, with no pairs, clusters or compensating defects. It doesn't show whether so much can be dissolved, or how much of it would be active in a real sample. In particular, one neutral dopant can't form a negative DX centre by taking another's electron.", "formula": "Ga15O24In", "nearest_dopants_apart_ang": 7.3, "vectors_ang": [[0.0, -5.757, -4.481], [-4.986, -2.878, 4.481], [-4.986, 2.878, -4.481]]}, "structure": {"method": "r²SCAN in VASP 6.6.1 (our patched build), on a k-mesh of 4×4×4, shifted off Γ, with our own optimiser. PBEsol first relaxed 6 starts with no symmetry in a cell of 80 atoms: the dopant on its site, with its neighbours moved out or in, with a bond broken in either of two ways, and shaken. r²SCAN then relaxed the lowest few there, each with the symmetry that it nearly had, and the best once more with no symmetry and a bond stretched. The lowest, and up to three others that might be lower at this concentration, were then relaxed in this cell. A form with less symmetry is taken only if it's lower by about 0.03 eV. In r²SCAN, a dopant whose valence differs from the replaced atom's began with a moment, and unless one is given lost it, or was lower without it. A hybrid's own relaxation, which wasn't run, might trap a carrier that this leaves free.", "site": "Ga site, beside 6 O", "point_group": "3", "keeps_the_site's_symmetry": true, "dopant's_move_ang": 0.08, "bonds_ang": ["O 2.046", "O 2.046", "O 2.046", "O 2.197", "O 2.197", "O 2.197"], "the_replaced_atom's_bonds_ang": ["O 1.927", "O 1.927", "O 1.927", "O 2.071", "O 2.071", "O 2.071"], "atoms_near_the_dopant_ang": ["In 0.000 0.000 0.000", "O -1.883 0.140 -0.789", "O 0.821 -1.700 -0.789", "O 1.062 1.561 -0.789", "O -0.754 -1.368 1.545", "O 1.562 0.031 1.545", "O -0.807 1.337 1.545", "Ga 0.000 0.000 2.923", "Ga -0.003 -2.920 0.671", "Ga 2.530 1.457 0.671", "Ga -2.527 1.463 0.671", "O -1.519 -2.860 -0.722", "O 3.236 0.115 -0.722", "O -1.718 2.745 -0.722", "Ga -2.524 -1.462 -1.593", "Ga 2.528 -1.455 -1.593", "Ga -0.004 2.917 -1.593", "O 1.728 -0.130 -2.970", "O -0.752 1.562 -2.970", "O -0.976 -1.432 -2.970", "Ga 2.492 1.453 -2.168", "Ga -2.504 1.432 -2.168", "Ga 0.012 -2.884 -2.168"]}, "lattice_strain": {"method": "r²SCAN in VASP 6.6.1 (our patched build): the doped cell's stress, less the undoped cell's and corrected for the plane waves' cutoff and the forces left on its atoms, over the host's stiffness. This is the strain that would free the cell, to first order, averaged over the dopant's orientations. It includes the free carriers' own effect. The bands below are at the undoped lattice, and the gap's further change is the undoped host's under this strain, in r²SCAN.", "known_error": "Against measured lattices, for 17 dopants in Si, Ge, diamond, GaAs, GaSb and two oxides, the median error in the strain over the dopants' density was 0.25 Å³, or 9%, with every sign right, which passed our check. In those oxides, Nb's in SrTiO₃ was 1% too large, and Sn's in In₂O₃ 37% too small. It has no layered host.", "mean_linear_strain_percent": 0.635, "by_axis_percent": {"across c": 0.694, "along c": 0.517}, "linear_strain_over_the_dopants'_density_ang3": 2.45, "gap's_further_change_eV": -0.216}, "bands": {"method": "Each method is a self-consistent run in VASP 6.6.1 (our patched build) on the structure above, with a Gaussian smearing of 0.08 eV and no spin–orbit coupling. Our own script unfolds its orbitals by projecting them on the host's Bloch states. A doped cell's band edge is where most of the weight of the host's edge state has gone, so the dopant's own states may lie in the gap beyond it. Where the dopant splits degenerate states, an edge or valley is the mean of those that fold onto one k-point of the cell. Changes are from the same cell with no dopant, and an edge's own shift is against the mean potential at the cores of the host's atoms beyond the dopant's neighbours. A share on an atom is that of the weight within all the atoms' spheres. Carriers count as free where over half of their orbital (or 35%, if that gives a whole number of them) lies on the host's few states nearest the edge, or nearly all on its nearest dozen, and the edge itself holds some. Two filled orbitals that share one such state evenly count as one. The plane waves reach 430 eV, with the PAW files Ga_d_GW, In_d_GW and O_GW. The array folds host states near the conduction edge onto each other, and the dopant's self-consistent potential mixes them. The scattering potential is the root-mean-square matrix element between those that first become nearly level, about 1.91 eV from the edge and 0.86 Å⁻¹ apart, times the cell's volume. Where a second band is nearly level at the same wavevector, the mean includes the element with it too, which may be zero by symmetry. In the Born approximation the rate of scattering between them goes as its square. It isn't a mobility, and says nothing of scattering between other states. It's left out where the dopant mixes them strongly with further levels.", "known_error": "For 11 isovalent dopants in tetrahedral hosts and In₂O₃, HSE06's change of gap, with the lattice free, always had the measured sign, and a median error of 0.02 eV, or 18% (15 to 34% in the meta-GGAs). It missed our check on the differences between one host's dopants. In our tests on F in ZnO and Al in Si, a cutoff of 620 eV with finer grids moved the meta-GGAs' change of gap, Fermi level and mass by at most 1%. For Al in 54 atoms of Si, a finer k-mesh moved HSE06's by 3%, 1% and under 1%. The array's shape matters. For 147 dopants in two shapes of cell, scaled to one concentration, r²SCAN's change of gap differed by a median of 0.012 eV (28% of it), and for one in ten by over 0.04 eV, or more than its own size. ", "HSE06, a screened hybrid": {"k_mesh": "3×3×3, through Γ", "spin": "It was run without spin.", "outcome": "It gives no free carriers.", "undoped_gap_eV": 4.616, "gap_change_eV": 0.021, "conduction_edge": {"shift_eV": 0.007, "weight_kept_percent": 99, "on_the_dopant_percent": 5.1}, "valence_edge": {"shift_eV": -0.014, "weight_kept_percent": 97, "on_the_dopant_percent": 2.2}, "gap_between_the_cell's_filled_and_empty_bands_at_the_k_points_run_eV": 4.612, "conduction_band_at_the_level_that_one_electron_for_each_dopant_would_reach": {"slope_over_the_undoped_band's": 0.99, "with_only_the_seven_nearest_put_down_to_the_array": 0.99, "with_the_array's_own_slowing": 0.99, "weight_kept_percent": 98, "on_the_dopant_percent": 5.5, "mostly_in_its_shell": "s", "on_the_replaced_atom_when_undoped_percent": 3.2}, "scattering_potential_for_electrons_eV_ang3": 23.0}, "r²SCAN, a meta-GGA": {"k_mesh": "6×6×6, shifted off Γ", "spin": "It was run without spin.", "outcome": "It gives no free carriers.", "undoped_gap_eV": 3.513, "gap_change_eV": 0.022, "conduction_edge": {"shift_eV": 0.013, "weight_kept_percent": 99, "on_the_dopant_percent": 5.8}, "valence_edge": {"shift_eV": -0.009, "weight_kept_percent": 97, "on_the_dopant_percent": 2.2}, "gap_between_the_cell's_filled_and_empty_bands_at_the_k_points_run_eV": 3.51, "conduction_band_at_the_level_that_one_electron_for_each_dopant_would_reach": {"slope_over_the_undoped_band's": 1.0, "with_only_the_seven_nearest_put_down_to_the_array": 1.0, "with_the_array's_own_slowing": 0.99, "weight_kept_percent": 98, "on_the_dopant_percent": 5.9, "mostly_in_its_shell": "s", "on_the_replaced_atom_when_undoped_percent": 3.2}, "scattering_potential_for_electrons_eV_ang3": 20.0}, "TASK, a meta-GGA made for band gaps": {"k_mesh": "6×6×6, shifted off Γ", "spin": "It was run without spin.", "outcome": "It gives no free carriers.", "undoped_gap_eV": 4.581, "gap_change_eV": 0.014, "conduction_edge": {"shift_eV": 0.004, "weight_kept_percent": 99, "on_the_dopant_percent": 4.6}, "valence_edge": {"shift_eV": -0.01, "weight_kept_percent": 97, "on_the_dopant_percent": 2.5, "split_between": [{"shift_eV": -0.197, "weight_percent": 7}, {"shift_eV": 0.021, "weight_percent": 83}]}, "gap_between_the_cell's_filled_and_empty_bands_at_the_k_points_run_eV": 4.565, "conduction_band_at_the_level_that_one_electron_for_each_dopant_would_reach": {"slope_over_the_undoped_band's": 1.0, "with_only_the_seven_nearest_put_down_to_the_array": 1.0, "with_the_array's_own_slowing": 0.99, "weight_kept_percent": 98, "on_the_dopant_percent": 5.0, "mostly_in_its_shell": "s", "on_the_replaced_atom_when_undoped_percent": 3.3}, "scattering_potential_for_electrons_eV_ang3": 22.0}, "LAK, a meta-GGA made for gaps and bonding": {"k_mesh": "6×6×6, shifted off Γ", "spin": "It was run without spin.", "outcome": "It gives no free carriers.", "undoped_gap_eV": 3.833, "gap_change_eV": 0.029, "conduction_edge": {"shift_eV": 0.017, "weight_kept_percent": 99, "on_the_dopant_percent": 5.6}, "valence_edge": {"shift_eV": -0.011, "weight_kept_percent": 97, "on_the_dopant_percent": 2.2}, "gap_between_the_cell's_filled_and_empty_bands_at_the_k_points_run_eV": 3.837, "conduction_band_at_the_level_that_one_electron_for_each_dopant_would_reach": {"slope_over_the_undoped_band's": 1.0, "with_only_the_seven_nearest_put_down_to_the_array": 0.99, "with_the_array's_own_slowing": 0.99, "weight_kept_percent": 98, "on_the_dopant_percent": 5.8, "mostly_in_its_shell": "s", "on_the_replaced_atom_when_undoped_percent": 3.3}, "scattering_potential_for_electrons_eV_ang3": 20.0}, "agreement": "The methods agree on the number of free carriers. At the undoped lattice the gap widens in HSE06, r²SCAN, TASK and LAK."}, "run_times": ["PBEsol relaxation of a doped cell in VASP, 6 runs (80 atoms): 243 to 481 s each on 8 vCPUs (AMD EPYC).", "r²SCAN relaxation of a doped cell in VASP, 2 runs (80 atoms): 1,481 to 2,842 s each on 32 vCPUs (AMD EPYC).", "r²SCAN relaxation of a doped cell in VASP (40 atoms): 877 s on 16 vCPUs (Intel Xeon).", "r²SCAN stress of the doped cell in VASP (40 atoms): 697 s on 16 vCPUs (Intel Xeon).", "r²SCAN stress of the undoped cell in VASP (40 atoms): 767 s on 16 vCPUs (AMD EPYC).", "r²SCAN bands of the doped cell in VASP (40 atoms): 1,145 s on 16 vCPUs (AMD EPYC).", "r²SCAN bands of the undoped cell in VASP (40 atoms): 551 s on 16 vCPUs (Intel Xeon).", "TASK bands of the doped cell in VASP (40 atoms): 824 s on 16 vCPUs (Intel Xeon).", "TASK bands of the undoped cell in VASP (40 atoms): 724 s on 16 vCPUs (AMD EPYC).", "LAK bands of the doped cell in VASP (40 atoms): 814 s on 16 vCPUs (AMD EPYC).", "LAK bands of the undoped cell in VASP (40 atoms): 763 s on 16 vCPUs (AMD EPYC).", "HSE06 bands of the doped cell in VASP (40 atoms): 3,849 s on 32 vCPUs (AMD EPYC).", "HSE06 bands of the undoped cell in VASP (40 atoms): 5,121 s on 32 vCPUs (AMD EPYC)."]}